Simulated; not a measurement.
{"formula": "Tl2Mn3Cl8", "space_group": "C2/m", "property": "effective masses", "method": {"name": "r²SCAN+U+rVV10 without spin–orbit coupling or phonons, as the bare bands' conductivity masses, averaged over each edge's carriers at 300 K", "program": "The DFT code and BoltzTraP2 26.3.1"}, "notes": ["A carrier's mass is the harmonic mean over directions.", "The distance to the next band is the least at one k-point, among the states within 0.1 eV of the edge.", "The masses are averaged over magnetic domains.", "Spin–orbit coupling on its heavy atoms can change the masses markedly.", "The moments are held in their order, which a real crystal may have lost at 300 K. Another order, even of nearly the same energy, can halve or double a heavy mass.", "These masses can depend strongly on the U, and with the same U two codes differed by a quarter in one of our tests. Real carriers in such a crystal may hop as small polarons, which are left out.", "The remaining notes are on the crystal's structure and ground state.", "In our tests on five chlorides and bromides, the gap in r²SCAN with a U was up to 1.5 eV too narrow.", "With spin–orbit coupling a gap in r²SCAN+U+rVV10 is usually too narrow, so it needn't be nearer the real one than the gap without.", "r²SCAN+U+rVV10 can choose the wrong magnetic order, or give one to a crystal that really has none."], "caution": "Some of these results are doubtful; see the notes after them.", "structure": {"cell": {"a": 15.258, "b": 7.496, "c": 6.521, "beta": 107.13}, "sites": [["Tl", "4i", 0.2649, 0, 0.8342], ["Mn", "2a", 0, 0, 0], ["Mn", "4h", 0, 0.2605, 0.5], ["Cl", "4i", 0.0962, 0, 0.3976], ["Cl", "4i", 0.394, 0, 0.5497], ["Cl", "8j", 0.0938, 0.2355, 0.8888]], "relaxed_in": "r²SCAN+U+rVV10 (U = 1.7 eV on Mn)", "starting_structure": "a calculated one from the Alexandria database"}, "values": {"electron_mass_mₑ": 5.3, "electron_masses_by_direction_mₑ": {"at 29° from the normal to the ab plane": 4.4, "along b": 5.6, "at 9° from [10−1]": 6.3}, "electron_density_of_states_mass_mₑ": 9.3, "effective_density_of_conduction_states_at_300_K_per_cm3": 7.1e+20, "distance_to_the_next_conduction_band_of_its_spin_eV": 0.0, "hole_mass_mₑ": 5.2, "hole_masses_by_direction_mₑ": {"at 8° from the normal to the ab plane": 3.3, "at 8° from a": 5.5, "along b": 12}, "hole_density_of_states_mass_mₑ": 4.6, "effective_density_of_valence_states_at_300_K_per_cm3": 2.4e+20, "distance_to_the_next_valence_band_of_its_spin_eV": 0.03}, "ground_state": {"method": "r²SCAN+U+rVV10", "program": "dft", "energy_above_hull_meV_per_atom": 40, "magnetic_order": "antiferromagnetic"}, "notes_on_the_results": {"notes": ["The magnetic cell is twice as large as the crystal's primitive cell. That folds the bands, so the next band can be the same one, brought from another wavevector."], "on_the_method": {"known_error": "We have no test on magnets or on bands as narrow as its electrons' and holes', whose masses depend strongly on the functional and the U, and whose real carriers often hop as small polarons."}}, "run_times": {"this_property": ["r²SCAN+U+rVV10 single point with band energies, 8 runs (26 atoms, 64 k-points, spin-polarised): from 85 s (bands at 33 k-points) to 5.1 min (bands at 160 k-points) on 16 vCPUs, summing to 24 min.", "BoltzTraP2, band interpolation and Boltzmann transport (26 atoms, 26 bands, 602 irreducible k-points): 42 s on 4 vCPUs (AMD EPYC).", "Together these used 6.3 vCPU-hours."]}}